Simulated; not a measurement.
{"formula": "BiI3", "space_group": "R-3", "property": "point defect", "of": {"defect": "Mg on Bi's site"}, "method": {"name": "HSE06 supercell at one k-point, with the atoms held where r²SCAN+rVV10 left them after a search in PBEsol, and corrected for its size", "program": "VASP 6.6.1, with our DFT code for the band gap and the permittivities, and pydefect 0.10.1 for the correction", "known_error": "Only two deep acceptors' levels were checked, which were 0.06 and 0.13 eV deeper than measured; it binds localised holes less deeply than our study in r²SCAN, by up to 2 eV in the widest gaps."}, "notes": ["Charges from +3 to −1 were calculated, in a supercell of 48 atoms whose images lie 13.5 Å apart. There, at one mean-value k-point, away from Γ, VASP relaxed 17 defect structures with PBEsol, and then, with r²SCAN+rVV10, the best at each charge that the defect held. A relaxation stops, often at its first step in the second functional, once it is predicted to gain under 4 meV more in the first or 8 meV in the second, and that gain is counted. One that runs out of steps may have up to 50 meV left. The size correction (after Kumagai and Oba) uses a static permittivity of 6.1 to 16.1 by axis.", "This Mg has no valence electron left to give once the defect's charge is −1, so at +1 the further holes are on the host's atoms. Only the nearest neighbours are listed, so longer bonds may be left out.", "In such a compound of Bi, HSE06's gap may be too wide as well as too narrow, and the levels' depths err with it.", "The remaining notes are on the crystal's structure and ground state.", "Without spin–orbit coupling, the gap in r²SCAN+rVV10 of a compound of Pb, Bi or Po can be far wider than the real one, as it is in PbTe and Bi₂Te₃.", "With spin–orbit coupling a gap in r²SCAN+rVV10 is usually too narrow, so it needn't be nearer the real one than the gap without."], "caution": "Some of these results are doubtful; see the notes after them.", "values": {"host_band_gap_eV": 3.08, "stable_charges": null, "transition_levels": [{"charges": "+1/-1", "above_valence_band_eV": null, "below_conduction_band_eV": null}]}, "structure": {"cell": {"a": 7.55, "c": 20.871}, "sites": [["Bi", "6c", 0, 0, 0.1666], ["I", "18f", 0.0033, 0.3353, 0.9198]], "relaxed_in": "r²SCAN+rVV10", "starting_structure": "a measured one from the Crystallography Open Database"}, "ground_state": {"method": "r²SCAN+rVV10", "program": "our DFT code", "energy_above_hull_meV_per_atom": 0, "magnetic_order": "none"}, "notes_on_the_results": {"notes": ["VASP then ran HSE06 on four of the defect's structures and on the perfect cell, with the atoms held. Those are the states that were stable in r²SCAN or might become so, and the hybrid hasn't tested any other charge. The valence-band top is the perfect cell's highest level, moved by r²SCAN's step from its k-point to the true top, and the gap of 3.1 eV is HSE06's by our DFT code. These values leave out spin–orbit coupling, which narrows the ground state's gap by 1.22 eV.", "As the Fermi level rises through the gap, the defect's charge seems to go from +1 to −1. (+1/−1) isn't settled: at a charge of 0, the study in r²SCAN, with self-interaction taken out, traps its hole, and the hybrid binds it less than that study does, and by under 0.6 eV if at all, on a structure from that study. Whatever that state's energy, the charges +1 and −1 cross 0.42 eV above the valence-band top and 2.67 eV below the conduction-band bottom, so the acceptor level is at least that deep. The charge of +1 may not be stable at all, since the state at a charge of 0 may lie lower.", "Counting from the valence-band top, the study from r²SCAN+rVV10's energies, in the same gap, has (0/−1) at 0.74 eV. That study's energy at a charge of 0 isn't plain r²SCAN's, whose self-interaction tends to spread a carrier. The trapped hole's energy is taken from its orbital, as calculated in the same structure without that carrier.", "At a charge of −1, it has 6 I at 2.93 to 2.95 Å, where Bi had 6 I at 3.09 Å. At a charge of +1, it has 5 I at 2.77 to 3.27 Å, where Bi had 6 I at 3.09 Å (of which 1 I is now 3.52 Å away), and lies 0.7 Å off the site, and one I atom has moved 1.0 Å off its site, and two I have formed a bond of 2.73 Å.", "With self-interaction taken out, the study in r²SCAN traps a hole 0.74 eV from the valence-band top, at a charge of 0. Methods can differ by half an eV or more on such a carrier, even on one structure.", "These further numbers aren't settled. A state at a charge of 0 isn't counted, since a carrier is bound less than in r²SCAN with its self-interaction taken out. If it is counted, then by HSE06's own states, at +1, 0 and −1, the metastable (0/−1) lies 0.40 eV above the valence-band top.", "No starting structure put a second hole into the first one's distortion, so a state with two may lie lower than any here, which would deepen its level or add one."]}, "run_times": {"this_property": ["Our DFT code, r²SCAN single point, 2 runs (8 atoms): 5 s (3×3×3 k-mesh) and 10 s (5×5×5 k-mesh) on 4 vCPUs (AMD EPYC).", "Our DFT code, r²SCAN single point with band energies, 3 runs (8 atoms, 3×3×3 k-mesh): from 9 s (bands at 25 k-points) to 12 s (bands at 52 k-points) on 4 vCPUs (AMD EPYC), summing to 32 s.", "Our DFT code, HSE06 single point with band energies (8 atoms, 3×3×3 k-mesh, bands at 4 k-points): 55 s on 16 vCPUs (AMD EPYC).", "Our DFT code, r²SCAN single point with band energies (8 atoms, 4×4×4 k-mesh, bands at 4 k-points): 13 s on 4 vCPUs (AMD EPYC).", "Our DFT code, r²SCAN DFPT Γ-point phonons, permittivity and Born charges with their ground state (8 atoms, 4×4×4 k-mesh, further k-points of its own for the field's response): 80 s on 4 vCPUs (AMD EPYC 9R45).", "pydefect, finite-size charge corrections, 26 runs: 2 to 3 s each on 4 vCPUs, summing to 56 s.", "Its runs, timed or not, include those on the perfect crystal, and the semilocal search for the defect's structures."]}}